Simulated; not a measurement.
{"series": "B in place of Si at the dislocations of Si", "what_changes": "the dislocation", "about": "These values are gathered from the members' own records, and the series may have further members that aren't given here. A pair of members is compared in the methods that have both. The methods disagree on it if two put it in opposite orders, each by more than any stated margin, and it's otherwise too close to tell if one is within that margin. Signs are counted likewise. A percentage is null where the mean size is within the margin. Agreement between methods doesn't show that they're right.", "quantities": [{"quantity": "the binding energy at the best place found, with the Fermi level at mid-gap unless a note says otherwise, in eV (positive for attraction)", "methods_and_checks": ["Plane-wave PAW DFT, on periodic arrays of dislocations 1 to 4 nm apart. r²SCAN relaxed the structures, and the other methods are single points. This kind of calculation missed its small check against measurements. In Si, r²SCAN binds neutral O 44% and neutral B 90% more strongly than measured, and neutral Au 53% more weakly, though measurements average over sites. A weaker check of sites, mostly against images of nitride alloys, passed with 9 of 10: in eight cases in GaN, AlN and diamond (four from one experiment) r²SCAN puts the solute on the observed side of the core, as its size alone would, and in GaN it picks the dislocation that gathers more Al, but not the one that gathers more Mg. Binding energies in other hosts, and the charge levels, are unchecked."], "members": [{"member": "30° Shockley partial", "note": "Its charge is −1 at the core and −1 in the perfect crystal.", "r²SCAN": 0.25, "HSE06": 0.26, "dielectric-dependent r²SCAN hybrid": 0.26}, {"member": "90° Shockley partial (double period)", "note": "Its charge is −1 at the core and −1 in the perfect crystal.", "r²SCAN": 0.4, "HSE06": 0.4, "dielectric-dependent r²SCAN hybrid": 0.41}, {"member": "90° Shockley partial (single period)", "note": "Its charge is −1 at the core and −1 in the perfect crystal.", "r²SCAN": 0.43, "HSE06": 0.44, "dielectric-dependent r²SCAN hybrid": 0.44}, {"member": "Frank partial of interstitial type", "note": "Its charge is −1 at the core and −1 in the perfect crystal. Its record lists doubts.", "r²SCAN": 0.71, "HSE06": 0.71, "dielectric-dependent r²SCAN hybrid": 0.72}, {"member": "Frank partial of vacancy type", "note": "Its charge is −1 at the core and −1 in the perfect crystal.", "r²SCAN": 0.74, "HSE06": 0.74, "dielectric-dependent r²SCAN hybrid": 0.75}, {"member": "perfect 60° dislocation (glide set)", "note": "Its charge is −1 at the core and −1 in the perfect crystal. In r²SCAN the clean cell would itself take up charge at that Fermi level, so the neutral line isn't the true reference there.", "r²SCAN": 0.56, "HSE06": 0.56, "dielectric-dependent r²SCAN hybrid": 0.57}, {"member": "Lomer edge dislocation", "note": "Its charge is −1 at the core and −1 in the perfect crystal. Its record lists doubts.", "r²SCAN": 0.85, "HSE06": 0.86, "dielectric-dependent r²SCAN hybrid": 0.87}, {"member": "perfect screw dislocation (glide set)", "note": "Its charge is −1 at the core and −1 in the perfect crystal.", "r²SCAN": 0.07, "HSE06": 0.07, "dielectric-dependent r²SCAN hybrid": 0.07}], "agreement": {"margin": 0.03, "all methods": {"on_each_member's_sign": {"agree": 8, "disagree": 0}, "on_each_pair's_order": {"agree": 26, "disagree": 0, "too_close_to_tell": 2}}, "HSE06 against r²SCAN": {"on_each_member's_sign": {"agree": 8, "disagree": 0}, "on_each_pair's_order": {"agree": 26, "disagree": 0, "too_close_to_tell": 2}, "mean_difference": 0.00375, "mean_absolute_difference_as_percent_of_the_mean_size": 0.7, "mean_absolute_difference_in_changes_between_members_as_percent_of_their_mean_size": 1.7}, "dielectric-dependent r²SCAN hybrid against r²SCAN": {"on_each_member's_sign": {"agree": 8, "disagree": 0}, "on_each_pair's_order": {"agree": 26, "disagree": 0, "too_close_to_tell": 2}, "mean_difference": 0.01, "mean_absolute_difference_as_percent_of_the_mean_size": 2.0, "mean_absolute_difference_in_changes_between_members_as_percent_of_their_mean_size": 1.6}}}]}